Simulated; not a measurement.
{"material": "amorphous Be₀.₅Si₀.₅O₁.₂₉N₀.₁₄ on Si", "family": "amorphous insulators on silicon, germanium and other cubic channels", "design": {"channel": "Si", "host": "Be", "guest": "Si", "share": 0.5, "nitrogen": 0.1}, "what": "one cell of amorphous Be₀.₅Si₀.₅O₁.₂₉N₀.₁₄", "formula": "Be27N8O69Si27", "method": "Quenched from the melt with the learned potential PET-MAD, which also gave the vibrations, and relaxed with its cell in r²SCAN (our DFT code). The gap with vibrations is from one snapshot, so its difference from the gap at rest is noisy. A gap is at Γ. It passes over one filled level for every 20 anions, and up to as many empty ones that are spread over fewer than ten atoms. The optical permittivity is from r²SCAN in VASP.", "check_against_measurements": {"summary": "This method failed its check, against internal photoemission from one group on 12 channels and photoemission from seven groups on silicon. Between channels, a change in the insulator's conduction edge over the channel's valence edge was 0.68 eV off (root mean square), where 0.5 was allowed and predicting no change gives 0.70. A change of insulator was 0.69 eV off for electrons, against 0.64, and 0.87 for holes, against 0.92. Without silica, both were about twice as far off as predicting no change. Against internal photoemission, the conduction edges of insulators other than silica lay 0.5 eV too low on silicon, on average, and 0.5 eV too high on germanium. Barriers for holes were 0.7 eV too high on average, and Al₂O₃'s and HfO₂'s on silicon 0.9 to 2.3 eV too high. Nine of the alloy channels weren't compared, SiGe among them. The channel's gap, which the barrier for electrons subtracts, is unchecked, as are the density, the permittivity and the bonds.", "properties": {}}, "caveats": ["By our own rule, a cell is partly crystallised if its cations' strongest Bragg peak is over half a perfect crystal's. Glassy ones have 0.15 to 0.4 of it, and some lie between.", "The hybrid's gaps of these glasses can miss those of real films by about 2 eV either way. Silica's is 9.9 eV against a measured 8.9 (Afanas'ev and Stesmans, 2000)."], "quench_ps": 14.1, "partly_crystallised": false, "density_g_cm3": 2.352, "optical_permittivity_zz": 2.453, "gap_ev": {"r2scan": 5.179, "hse06": 6.212, "dielectric_dependent_pbe0": 8.439, "dielectric_dependent_pbe0_with_vibrations": 8.304}, "cations": {"Be": {"anions_around": 3.296, "median_bond_angstrom": 1.609}, "Si": {"anions_around": 4.0, "median_bond_angstrom": 1.632}}, "largest_force_left_ev_angstrom": 0.058, "structure_from_learned_potential": {"lattice_angstrom": [[11.628, 0.0, 0.0], [0.0, 11.628, 0.0], [0.0, 0.0, 11.628]], "sites_fractional": [["O", 0.108, 0.6973, 0.4915], ["O", 0.9641, 0.5466, 0.2071], ["Be", 0.4631, 0.0339, 0.3339], ["O", 0.8727, 0.4694, 0.3968], ["O", 0.0854, 0.3562, 0.8198], ["Si", 0.223, 0.7605, 0.5456], ["O", 0.0362, 0.9486, 0.7526], ["O", 0.8482, 0.8297, 0.8242], ["O", 0.7625, 0.4197, 0.9938], ["Be", 0.3134, 0.7107, 0.3125], ["O", 0.5432, 0.7551, 0.3514], ["Be", 0.7015, 0.8709, 0.0612], ["O", 0.8911, 0.4431, 0.8042], ["Be", 0.1419, 0.6458, 0.7565], ["O", 0.809, 0.0054, 0.4186], ["Be", 0.5691, 0.7505, 0.0464], ["O", 0.2422, 0.5085, 0.5058], ["Si", 0.4348, 0.235, 0.5123], ["Be", 0.5669, 0.2529, 0.3651], ["O", 0.5399, 0.3269, 0.4832], ["Be", 0.5242, 0.4586, 0.5262], ["Be", 0.5773, 0.6198, 0.3651], ["Be", 0.6735, 0.2187, 0.2074], ["Be", 0.0105, 0.4604, 0.7552], ["O", 0.0682, 0.6452, 0.0392], ["O", 0.6128, 0.8242, 0.1449], ["Be", 0.2057, 0.1265, 0.9153], ["O", 0.07, 0.1452, 0.8933], ["O", 0.6849, 0.1816, 0.3399], ["Si", 0.9356, 0.4289, 0.278], ["Be", 0.3511, 0.7606, 0.0972], ["O", 0.4561, 0.4561, 0.1103], ["O", 0.2378, 0.7924, 0.021], ["O", 0.9362, 0.1707, 0.5128], ["O", 0.41, 0.9303, 0.4054], ["N", 0.5515, 0.809, 0.5719], ["O", 0.7938, 0.6198, 0.8909], ["O", 0.273, 0.2139, 0.8317], ["Si", 0.4603, 0.8081, 0.4545], ["Be", 0.2085, 0.3229, 0.7844], ["Si", 0.4073, 0.2164, 0.7806], ["Si", 0.9925, 0.2637, 0.868], ["O", 0.5998, 0.9799, 0.3097], ["Si", 0.5188, 0.4576, 0.7829], ["O", 0.9054, 0.2273, 0.7627], ["Si", 0.0732, 0.1945, 0.5189], ["Be", 0.9938, 0.0379, 0.9093], ["N", 0.5786, 0.944, 0.742], ["O", 0.8944, 0.6917, 0.3948], ["O", 0.0504, 0.3531, 0.2872], ["O", 0.4554, 0.6928, 0.042], ["O", 0.9914, 0.9488, 0.5306], ["O", 0.2332, 0.6291, 0.8614], ["O", 0.379, 0.0277, 0.2191], ["Be", 0.0202, 0.7054, 0.3922], ["Si", 0.3281, 0.5008, 0.1841], ["O", 0.0504, 0.7277, 0.8043], ["O", 0.7337, 0.6173, 0.5365], ["O", 0.4634, 0.1118, 0.851], ["O", 0.6575, 0.7253, 0.7373], ["Si", 0.6791, 0.0533, 0.3993], ["N", 0.2438, 0.0372, 0.0125], ["Si", 0.7985, 0.5934, 0.4128], ["O", 0.6796, 0.15, 0.7843], ["Si", 0.8229, 0.3178, 0.0659], ["Be", 0.5933, 0.9544, 0.6041], ["Si", 0.5863, 0.0529, 0.8338], ["O", 0.6235, 0.0502, 0.525], ["Si", 0.0931, 0.9698, 0.6248], ["Si", 0.7602, 0.0711, 0.0161], ["N", 0.0225, 0.9112, 0.9669], ["O", 0.1983, 0.1578, 0.2088], ["Be", 0.3629, 0.6454, 0.8161], ["O", 0.1274, 0.1054, 0.6153], ["O", 0.4746, 0.3299, 0.8189], ["O", 0.6646, 0.7884, 0.9543], ["O", 0.2333, 0.6777, 0.6557], ["O", 0.0779, 0.735, 0.265], ["O", 0.3371, 0.7995, 0.2228], ["O", 0.3189, 0.5802, 0.2975], ["N", 0.807, 0.9562, 0.0856], ["Si", 0.2345, 0.3811, 0.5617], ["O", 0.8436, 0.3591, 0.1971], ["Be", 0.1494, 0.5851, 0.5802], ["Be", 0.0996, 0.8719, 0.2615], ["Be", 0.4198, 0.5628, 0.0069], ["Si", 0.9888, 0.8405, 0.8373], ["O", 0.1049, 0.3244, 0.5536], ["N", 0.3348, 0.7287, 0.4551], ["N", 0.2817, 0.5656, 0.0681], ["O", 0.4999, 0.4865, 0.6506], ["O", 0.1918, 0.9425, 0.323], ["Be", 0.5913, 0.8501, 0.2675], ["Si", 0.5337, 0.8091, 0.7218], ["N", 0.7425, 0.1968, 0.0854], ["Be", 0.1655, 0.0697, 0.3088], ["O", 0.4879, 0.548, 0.4358], ["O", 0.5537, 0.2884, 0.2287], ["Be", 0.1325, 0.254, 0.2848], ["O", 0.2013, 0.8916, 0.5892], ["O", 0.2756, 0.3797, 0.6923], ["O", 0.426, 0.1874, 0.643], ["Be", 0.6612, 0.702, 0.5961], ["Si", 0.4361, 0.3219, 0.1608], ["O", 0.3216, 0.3679, 0.234], ["O", 0.9403, 0.2892, 0.9936], ["Be", 0.3211, 0.9183, 0.2877], ["O", 0.3889, 0.214, 0.0879], ["O", 0.6379, 0.0244, 0.9618], ["Si", 0.1985, 0.6557, 0.9944], ["O", 0.8537, 0.0712, 0.8961], ["O", 0.9049, 0.7601, 0.1213], ["O", 0.081, 0.54, 0.6839], ["Si", 0.7775, 0.483, 0.8698], ["O", 0.4256, 0.754, 0.7798], ["Si", 0.3035, 0.1045, 0.1252], ["Si", 0.9366, 0.8958, 0.0944], ["O", 0.6558, 0.464, 0.8066], ["Si", 0.8863, 0.0408, 0.5273], ["O", 0.0205, 0.9453, 0.1918], ["Be", 0.3529, 0.5743, 0.4379], ["O", 0.4638, 0.1558, 0.3995], ["O", 0.6942, 0.5886, 0.3218], ["Si", 0.7448, 0.7404, 0.8511], ["Be", 0.1759, 0.9158, 0.0058], ["O", 0.8285, 0.0403, 0.6558], ["O", 0.3144, 0.2975, 0.4841], ["O", 0.124, 0.1643, 0.3929], ["Si", 0.8136, 0.1239, 0.7653], ["O", 0.4441, 0.5445, 0.8682], ["Si", 0.0021, 0.6685, 0.1601]]}, "structure_after_r2scan": {"lattice_angstrom": [[11.62, 0.008, 0.155], [0.008, 11.711, -0.137], [0.155, -0.137, 11.509]], "sites_fractional": [["O", 0.1071, 0.695, 0.4916], ["O", 0.9662, 0.55, 0.2053], ["Be", 0.4638, 0.0304, 0.3335], ["O", 0.8765, 0.4746, 0.3981], ["O", 0.0843, 0.3532, 0.8177], ["Si", 0.2205, 0.7583, 0.5472], ["O", 0.0303, 0.9541, 0.7552], ["O", 0.8498, 0.8251, 0.8216], ["O", 0.7641, 0.4207, 0.9937], ["Be", 0.3153, 0.7106, 0.3126], ["O", 0.5446, 0.7518, 0.3546], ["Be", 0.7108, 0.8641, 0.0686], ["O", 0.8888, 0.443, 0.7965], ["Be", 0.144, 0.6418, 0.7556], ["O", 0.8082, 0.005, 0.4166], ["Be", 0.5729, 0.7504, 0.0491], ["O", 0.2412, 0.5033, 0.5016], ["Si", 0.4298, 0.2319, 0.5137], ["Be", 0.5629, 0.2497, 0.3656], ["O", 0.5333, 0.325, 0.4845], ["Be", 0.5213, 0.4575, 0.5236], ["Be", 0.5789, 0.6169, 0.3643], ["Be", 0.6739, 0.2202, 0.2086], ["Be", 0.011, 0.455, 0.7525], ["O", 0.0685, 0.6481, 0.0374], ["O", 0.6224, 0.8147, 0.1516], ["Be", 0.208, 0.127, 0.9164], ["O", 0.0736, 0.1419, 0.8909], ["O", 0.6825, 0.1798, 0.3399], ["Si", 0.9388, 0.4329, 0.2758], ["Be", 0.3532, 0.7642, 0.0972], ["O", 0.4566, 0.4529, 0.1083], ["O", 0.2404, 0.7914, 0.0222], ["O", 0.932, 0.1687, 0.5162], ["O", 0.4094, 0.9287, 0.4067], ["N", 0.5481, 0.8117, 0.5749], ["O", 0.7884, 0.619, 0.8892], ["O", 0.2736, 0.2192, 0.8364], ["Si", 0.4585, 0.8085, 0.4572], ["Be", 0.2103, 0.3253, 0.7868], ["Si", 0.4082, 0.2181, 0.7833], ["Si", 0.9962, 0.2579, 0.8672], ["O", 0.6011, 0.9767, 0.3108], ["Si", 0.5204, 0.4589, 0.7807], ["O", 0.9084, 0.2224, 0.7629], ["Si", 0.0686, 0.195, 0.52], ["Be", 0.9989, 0.0317, 0.8947], ["N", 0.5758, 0.948, 0.7469], ["O", 0.8931, 0.6958, 0.3949], ["O", 0.0539, 0.3575, 0.2815], ["O", 0.4581, 0.6947, 0.0434], ["O", 0.9902, 0.948, 0.5287], ["O", 0.2335, 0.6267, 0.8597], ["O", 0.3805, 0.025, 0.2179], ["Be", 0.0193, 0.7083, 0.3937], ["Si", 0.3274, 0.4989, 0.1808], ["O", 0.0552, 0.7315, 0.7945], ["O", 0.7309, 0.6208, 0.5369], ["O", 0.4639, 0.1189, 0.8569], ["O", 0.6545, 0.7292, 0.7383], ["Si", 0.6783, 0.0533, 0.3997], ["N", 0.2483, 0.0354, 0.0084], ["Si", 0.7992, 0.596, 0.4124], ["O", 0.6802, 0.1531, 0.7891], ["Si", 0.8232, 0.32, 0.0656], ["Be", 0.5903, 0.957, 0.6072], ["Si", 0.5864, 0.0576, 0.84], ["O", 0.6211, 0.0511, 0.5275], ["Si", 0.0894, 0.9715, 0.6238], ["Si", 0.7609, 0.071, 0.0178], ["N", 0.0245, 0.9102, 0.9651], ["O", 0.2016, 0.1576, 0.2069], ["Be", 0.3637, 0.6451, 0.8141], ["O", 0.1245, 0.1054, 0.6123], ["O", 0.4737, 0.3335, 0.8155], ["O", 0.6664, 0.7923, 0.9555], ["O", 0.2345, 0.6739, 0.6532], ["O", 0.0769, 0.7397, 0.2653], ["O", 0.3369, 0.7998, 0.2246], ["O", 0.3196, 0.5807, 0.2953], ["N", 0.8081, 0.9585, 0.0877], ["Si", 0.2305, 0.3796, 0.5618], ["O", 0.8451, 0.3639, 0.1973], ["Be", 0.1487, 0.5823, 0.5777], ["Be", 0.099, 0.8752, 0.263], ["Be", 0.4217, 0.5668, 0.0054], ["Si", 0.9891, 0.8387, 0.8364], ["O", 0.1, 0.3242, 0.557], ["N", 0.3347, 0.728, 0.4556], ["N", 0.2828, 0.5643, 0.0658], ["O", 0.5025, 0.4913, 0.6495], ["O", 0.1904, 0.9465, 0.3244], ["Be", 0.5962, 0.8455, 0.2739], ["Si", 0.5311, 0.8141, 0.727], ["N", 0.7446, 0.1993, 0.0858], ["Be", 0.1626, 0.0718, 0.3055], ["O", 0.4871, 0.5442, 0.4321], ["O", 0.5524, 0.2894, 0.2315], ["Be", 0.1322, 0.2556, 0.2819], ["O", 0.197, 0.8889, 0.594], ["O", 0.2749, 0.3812, 0.6914], ["O", 0.4225, 0.184, 0.6444], ["Be", 0.6567, 0.7056, 0.5967], ["Si", 0.4372, 0.321, 0.1611], ["O", 0.3187, 0.3683, 0.2326], ["O", 0.9423, 0.2899, 0.993], ["Be", 0.3199, 0.9189, 0.2898], ["O", 0.3947, 0.2106, 0.088], ["O", 0.6367, 0.0291, 0.9668], ["Si", 0.2005, 0.655, 0.9953], ["O", 0.8544, 0.0679, 0.8947], ["O", 0.9049, 0.7648, 0.1234], ["O", 0.0822, 0.5365, 0.6835], ["Si", 0.7769, 0.4818, 0.8681], ["O", 0.4224, 0.7568, 0.784], ["Si", 0.3084, 0.1012, 0.1228], ["Si", 0.9386, 0.8993, 0.095], ["O", 0.6559, 0.4605, 0.8065], ["Si", 0.884, 0.039, 0.5268], ["O", 0.0231, 0.9481, 0.1921], ["Be", 0.3526, 0.5718, 0.435], ["O", 0.4632, 0.1519, 0.3995], ["O", 0.6975, 0.5861, 0.3201], ["Si", 0.7442, 0.7395, 0.8491], ["Be", 0.1786, 0.9152, 0.0031], ["O", 0.8243, 0.0362, 0.6566], ["O", 0.3084, 0.2896, 0.4844], ["O", 0.1169, 0.1675, 0.3895], ["Si", 0.8135, 0.1224, 0.7676], ["O", 0.4457, 0.548, 0.8672], ["Si", 0.0006, 0.6728, 0.1609]]}, "run_times": ["r²SCAN and HSE06 on the channel's crystal in our DFT code (8 atoms): 26 s on 16 vCPUs (Intel Xeon).", "melt, quench and vibrations of the glass with PET-MAD, 6 runs (131 atoms): 1,897 to 3,023 s each on 4 vCPUs (AMD EPYC, Intel Xeon).", "r²SCAN relaxation of the glass in our DFT code, 6 runs (131 atoms): 101 to 487 s each on 16 vCPUs (AMD EPYC, Intel Xeon).", "levels of the glass in our DFT code, once with HSE06 and twice with dielectric-dependent PBE0, 6 runs (131 atoms): 268 to 465 s each on 16 vCPUs (AMD EPYC, Intel Xeon).", "melt and quench of the insulator on the channel with PET-MAD, 10 runs (249 atoms): 627 to 3,431 s each on 16 vCPUs (AMD EPYC, Intel Xeon).", "r²SCAN relaxation of the stack in our DFT code, 10 runs (249 atoms): 78 to 271 s each on 16 vCPUs (AMD EPYC, Intel Xeon)."]}